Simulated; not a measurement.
{"formula": "HfZr6Al", "space_group": "P4/mmm", "property": "electric field gradients and quadrupole couplings", "method": {"name": "r²SCAN", "program": "dft", "known_error": "In our tests on 74 crystals, 83 quadrupole couplings of various elements lay typically 10% from the measured ones, and within 25% four times in five, though small ones can be far off."}, "notes": ["The gradients are for atoms at rest. Vzz is the tensor's principal value of largest size. A coupling is the size of eQVzz/h, for the isotope's tabulated quadrupole moment Q (Stone, IAEA, INDC(NDS)-0833, 2021). A site's number counts its element's sites in the structure's order.", "Spin–orbit coupling is left out, which can move the gradients at and beside Hf. In our tests it moved some heavy elements' by next to nothing, and Bi's in Bi₂Se₃ by over half."], "caution": "Some of these results are doubtful; see the notes after them.", "structure": {"cell": {"a": 6.435, "c": 4.271}, "sites": [["Hf", "1a", 0, 0, 0], ["Zr", "2f", 0, 0.5, 0], ["Zr", "4k", 0.2559, 0.2559, 0.5], ["Al", "1c", 0.5, 0.5, 0]], "relaxed_in": "r²SCAN", "starting_structure": "a calculated one from the Alexandria database"}, "values": {"sites": {"Hf": {"Vzz_1e21_V_per_m2": 1.81, "asymmetry": 0.0, "isotope": "177Hf", "quadrupole_coupling_size_MHz": 147, "highest_NQR_line_MHz": 31.6}, "Zr1": {"Vzz_1e21_V_per_m2": -3.52, "asymmetry": 0.58, "isotope": "91Zr", "quadrupole_coupling_size_MHz": 15.0, "highest_NQR_line_MHz": 4.25}, "Zr2": {"Vzz_1e21_V_per_m2": -2.24, "asymmetry": 0.26, "isotope": "91Zr", "quadrupole_coupling_size_MHz": 9.52, "highest_NQR_line_MHz": 2.82}, "Al": {"Vzz_1e21_V_per_m2": -0.83, "asymmetry": 0.0, "Vzz_axis": "along c", "isotope": "27Al", "quadrupole_coupling_size_MHz": 2.96, "highest_NQR_line_MHz": 0.887}}}, "ground_state": {"method": "r²SCAN", "program": "dft", "energy_above_hull_meV_per_atom": 65, "magnetic_order": "none"}, "notes_on_the_results": {"notes": ["By Löwdin's projections, Al's p orbital along the axis of Vzz holds 0.92 electrons, and the two across it 0.87 each on average. These counts move charge from anions to cations, so they compare only between sites with like neighbours, and to about 0.03 electron. In our tests an imbalance of under 0.2 electron followed the gradient poorly.", "At Hf, Zr1 and Zr2, a coarser mesh of k-points may change the gradient by up to a quarter, or by 0.04 × 10²¹ V/m² where it is small."]}, "run_times": {"this_property": ["r²SCAN single point with electric field gradients (8 atoms, 2,106 k-points): 12 s on 16 vCPUs (AMD EPYC).", "r²SCAN single point with electric field gradients (8 atoms, 980 k-points): 20 s on 4 vCPUs (AMD EPYC).", "r²SCAN single point (8 atoms, 504 k-points): 18 s on 4 vCPUs (AMD EPYC).", "Together these used 5.7 vCPU-minutes."]}}